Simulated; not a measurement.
{"formula": "Pb", "space_group": "Fm-3m", "property": "sound speeds, the Debye temperature, and rough estimates of the thermal conductivity", "method": {"name": "Christoffel's equation for sound, starting from the crystal as relaxed in r²SCAN+rVV10", "program": "dft", "run_in": "r²SCAN+rVV10", "by_quantity": ["Debye temperature, longitudinal speed of sound, transverse speed of sound: r²SCAN+rVV10, from the elastic constants"], "in_general": "The elastic constants, from strained cells in the ground state's own method, give the speeds and the Debye temperature. Cahill's model gives the conductivity of a glass, and Slack's formula a rough one for the crystal, with no scattering calculated and the anharmonicity guessed from Poisson's ratio. In our test on 51 measured crystals, with r²SCAN's elastic constants, Slack's was typically off by a factor of 2.6, either way. The ground state's own program gives the stresses. Our own scripts fit the elastic constants to them, and apply the published formulas."}, "values": {"longitudinal_sound_speed_of_a_polycrystal_in_km/s": 2.37, "shear_sound_speed_of_a_polycrystal_in_km/s": 1.02, "Debye_mean_of_the_sound_speeds_in_km/s": 1.13, "highest_sound_speed_in_any_direction_in_km/s": 2.55, "lowest_sound_speed_in_any_direction_in_km/s": 0.7, "acoustic_impedance_of_a_polycrystal_in_MRayl": 26.8, "Debye_temperature_from_the_elastic_constants_in_K": 108, "least_lattice_thermal_conductivity_at_300_K_by_Cahill's_model_in_W/(m_K)": 0.25, "lattice_thermal_conductivity_at_300_K_by_Slack's_formula_in_W/(m_K)": null}, "structure": {"cell": {"a": 4.958}, "sites": [["Pb", "4a", 0, 0, 0]], "relaxed_in": "r²SCAN+rVV10", "starting_structure": "a measured one from the Crystallography Open Database"}, "notes_on_the_results": {"notes": ["Sound, from the elastic constants by the DFT code's r²SCAN+rVV10: in a polycrystal 2.37 km/s lengthwise and 1.02 in shear, from a bulk modulus of 47.8 GPa, a shear modulus of 11.7 GPa and a density of 11.30 g/cm³. Its acoustic impedance is 26.8 MRayl.", "The three waves' speeds in km/s are 2.21, 1.30 and 1.30 along a. Over all directions they range from 0.70 to 2.55.", "Debye temperature: 108 K, from a mean speed of 1.13 km/s, which is over the single crystal's directions and weights the slowest waves most.", "Cahill's model gives 0.25 W/(m K) at 300 K for the conductivity that its lattice would have as a glass, which is roughly the least that it could have.", "In r²SCAN+rVV10 it is a metal, whose electrons carry and scatter heat, so Slack's estimate is left out."]}, "run_times": {"this_calculation": ["r²SCAN+rVV10 relaxation in a fixed cell for the elastic constants, 2 runs (1 atom, 23×23×23 k-mesh, 1 step): 5 s each on 16 vCPUs (AMD EPYC)."]}}